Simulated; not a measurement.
{"step": "SiH3Cl* → SiH2Cl* + H*", "covered_by": "Br*, 8 in the cell, or 6.4 a nm²", "face": "tetragonal WSi₂(112)", "about": "Part of a network of reactions for the thermal atomic layer deposition of WSi2 on itself. The slab was cut from the crystal at rev-vdW-DF2's lattice (a = 3.226, c = 7.858 Å), and is 8.4 Å thick, with its lowest 57% of atoms held and Si outermost. In rev-vdW-DF2 it had the lowest surface energy of 19 endings of 9 low-index faces that aren't polar, each in its smallest cell, at chemical potentials midway between those of the film's equilibria with its two neighbouring solids. In rev-vdW-DF2's tests of this slab with Cl, CO and an adatom, a finer k-mesh than the energies' moved an energy of adsorption by up to 0.005 eV (0.3%), a wider cell (where the site was the same) by 0.04 eV (2.4%), and more held layers by 0.09 eV (5.5%), where the percentages are of those energies' mean size. Its outer atoms shift off their symmetric places, in patterns that lie within 0.02 eV a cell of one another. The film is taken to be this form of the crystal, though it may grow in another, or be amorphous.", "method": "Plane-wave PAW DFT in our DFT code. rev-vdW-DF2 made the structures and vibrations, from starts that learned potentials proposed, and r²SCAN+rVV10, optB88-vdW and RPBE are single points on those structures. optB88-vdW is close kin to rev-vdW-DF2, so their agreement shows little. RPBE has no dispersion, so it binds large fragments too weakly, to the slab and to each other. A star marks what is adsorbed. Energies are electronic, with no zero-point energy unless they say so. PET-MAD ran with D3 dispersion. The slab is W24Si60, with its lowest 48 atoms held, in a cell of 1.24 nm² by 25 Å, with a dipole correction. Its k-mesh is 2×2 shifted for structures and 3×3 for energies, which are extrapolated from a Gaussian smearing of 0.2 eV. Each energy had a search for lower electronic states. rev-vdW-DF2's also tested for a magnet, and the other methods have spin only where it found one. In a bond or a structure the slab's atoms are marked (s) and the layer's (l), and z is from the slab's highest atom under the layer alone. Atoms count as bonded within 1.22 times the sum of their covalent radii plus 0.1 Å, and hollows of different stacking aren't told apart. Wavenumbers are with the slab held still, so by the reduced mass the stretch of a bond to one of its atoms is too low, by up to about half where that atom is much the lighter. The layer is held still too, so the stretch of a heavy atom's bond to one of its light atoms can be several times too low. The layer's copies are spectators, and whatever the equation names is added to them. Every structure has that same count, which stay whole on the slab but are arranged anew, and its energy is taken against the layer alone, as its own search arranged it, which needn't be the lowest way. What is added can squeeze the spectators into the rest of a small cell, which can cost more than on a wide face at this coverage. Only a metal atom that is added, bare or in a complex, may bond to spectators, and not if one of its ligands is their like. Any other bond to one counts as another species, and so as another step. Whether such a layer would form, or last at a process's temperature, isn't tested here. Each reactant and product is at its lowest found, in a cell of its own with the whole layer. But SiH3Cl* was sought by landing the free molecule, so a lower form may lie behind a barrier. A path may pass through such a form, and the values still count from the given one.", "the_layer_alone_in_rev-vdW-DF2": {"copies_by_their_bonds": {"Br to 1 Si": 6, "Br to 1 Si and 1 W": 2}, "it_rebuilds_the_face": "It moves atoms of the slab by up to about 0.9 Å."}, "search": "The learned potential PET-MAD began 18 scans and 40 guesses with the bonds half made, tried tops in 112 further arrangements of the spectators, and refined the lowest. DFT tried 3 of its lowest paths, and a lower one may exist. Moves between sites, of the spectators too, are taken to be faster than the step.", "known_errors": ["Against 15 barriers of small molecules on Ru, Rh, Ir and NiAl, derived from measurements (three are those of functionals that match molecular beams, one of them RPBE), the mean absolute error was 0.41 eV (46% of the mean size) in rev-vdW-DF2, 0.50 (55%) in r²SCAN+rVV10, 0.35 (39%) in optB88-vdW and 0.16 (18%) in RPBE. On average rev-vdW-DF2 put the 7 from the gas 0.56 eV (77%) too low, the 5 splittings on the surface 0.29 eV (31%) too low and the 3 recombinations 0.28 eV (22%) too high. In rev-vdW-DF2, 29 differences between them of over 0.2 eV (0.87 on average) were 58% off, and 86% had the right sign. So rev-vdW-DF2 missed our pass mark (0.2 eV and 25%, with differences under 50% off and 85% right in sign). RPBE met it. Trends between faces are barely tested. No measured case had a halogen, a precursor or a large ligand, or was on Mo or a silicide.", "That check is of clean faces. Among spectators only two values were checked, water's binding among O on Ru and CO's barrier to burning among O on Rh (with 0.44 of a layer, against the measured 0.5), and the mean absolute error was 0.18 eV (20% of the mean size) in rev-vdW-DF2, 0.33 (37%) in r²SCAN+rVV10, 0.18 (21%) in optB88-vdW and 0.27 (30%) in RPBE. These are too few for a pass.", "A lower arrangement may exist. A fragment that is no step's reactant has seldom had such a start.", "Of 161 random states and tops on covered faces, a search twice as long from another seed found one lower by over 0.1 eV for 29 (18%), by 1.12 eV at most, and only a higher one for 25. It found one for 1 of the 2 that had none.", "In 14 random cases with no spin in the narrower cells, VASP's r²SCAN+rVV10 gave the saddles' heights over their two ends within 0.008 eV of this program's on average (1.0% of their mean size), and 0.04 eV at worst."], "outcome": "The top is a saddle that was converged on DFT's forces, with a negative curvature along its mode. DFT relaxations from its two sides gave the structures before and after it. Those could stop at 0.05 eV/Å, so either may be a shelf and no true minimum.", "top_above_the_reactants_eV": {"covered": {"rev-vdW-DF2": 1.23, "r²SCAN+rVV10": 1.22, "optB88-vdW": 1.34, "RPBE": 1.86, "range": "0.64 eV, 45% of their mean size (0.12 eV without RPBE)"}, "clean": {"rev-vdW-DF2": 0.29, "r²SCAN+rVV10": 0.32, "optB88-vdW": 0.38, "RPBE": 0.31}}, "top_above_the_free_molecule_eV": {"covered": {"rev-vdW-DF2": 0.89, "r²SCAN+rVV10": 0.84, "optB88-vdW": 0.89, "RPBE": 2.16, "range": "1.32 eV, 110% of their mean size (0.05 eV without RPBE)", "signs": "agree"}, "clean": {"rev-vdW-DF2": -0.04, "r²SCAN+rVV10": -0.02, "optB88-vdW": -0.01, "RPBE": 0.46}}, "top_above_the_products_eV": {"covered": {"rev-vdW-DF2": 1.24, "r²SCAN+rVV10": 1.34, "optB88-vdW": 1.31, "RPBE": 1.29, "range": "0.10 eV, 8% of their mean size (0.10 eV without RPBE)"}, "clean": {"rev-vdW-DF2": 1.47, "r²SCAN+rVV10": 1.68, "optB88-vdW": 1.54, "RPBE": 1.5}}, "reaction_energy_eV": {"covered": {"rev-vdW-DF2": -0.01, "r²SCAN+rVV10": -0.12, "optB88-vdW": 0.03, "RPBE": 0.57, "range": "0.69 eV, 378% of their mean size (0.15 eV without RPBE)", "signs": "differ, but only by RPBE's"}, "clean": {"rev-vdW-DF2": -1.18, "r²SCAN+rVV10": -1.35, "optB88-vdW": -1.16, "RPBE": -1.19}}, "rise_of_the_top_from_the_clean_face_eV": {"rev-vdW-DF2": 0.93, "r²SCAN+rVV10": 0.87, "optB88-vdW": 0.9, "RPBE": 1.71, "range": "0.84 eV, 76% of their mean size (0.06 eV without RPBE)", "signs": "agree"}, "rates": {"about": "By transition-state theory, at kT/h over the highest in free energy of the top and the two sides, with no tunnelling, diffusion or count of equivalent paths. Where two fragments meet, a constant is per site, and is to be multiplied by both coverages. The adsorbate's atoms vibrate harmonically on a rigid slab, with imaginary modes and those under 50 cm⁻¹ raised to that, which understates the entropy of what is loosely bound. They leave out the layer's own vibrations and the entropy of its arrangements.", "°C": [200, 300, 400], "forward": {"rev-vdW-DF2_zero_point_change_to_the_top_eV": -0.07, "rev-vdW-DF2_prefactor_over_the_top_at_300_°C_per_s": "9.9e+11", "log10_rate_constant_per_s": {"rev-vdW-DF2": [-0.4, 1.8, 3.3], "r²SCAN+rVV10": [-0.3, 1.8, 3.4], "optB88-vdW": [-1.5, 0.8, 2.5], "RPBE": [-7.1, -3.7, -1.4], "range": [6.8, 5.5, 4.8], "range_without_RPBE": [1.2, 1.0, 0.9]}}, "backward": {"rev-vdW-DF2_zero_point_change_to_the_top_eV": -0.03, "rev-vdW-DF2_prefactor_over_the_top_at_300_°C_per_s": "6.1e+12", "log10_rate_constant_per_s": {"rev-vdW-DF2": [-0.2, 2.1, 3.7], "r²SCAN+rVV10": [-1.3, 1.2, 2.9], "optB88-vdW": [-0.9, 1.5, 3.2], "RPBE": [-0.6, 1.7, 3.4], "range": [1.1, 0.9, 0.8], "range_without_RPBE": [1.1, 0.9, 0.8]}}, "from_the_gas": {"about": "Of an ideal gas that is trapped at every collision, and then either leaves or takes this step, on 15 sites a nm². It assumes a free way to where the path begins, which may be a ready hole in the layer, so the real chance may be orders of magnitude lower.", "collisions_per_site_and_s_at_10_Pa": [9900.0, 9000.0, 8300.0], "log10_chance_per_collision_if_the_way_in_is_free": {"rev-vdW-DF2": [-13.0, -11.2, -10.0], "r²SCAN+rVV10": [-12.5, -10.9, -9.6], "optB88-vdW": [-13.0, -11.3, -10.0], "RPBE": [-26.6, -22.5, -19.5], "range": [14.1, 11.6, 9.9], "range_without_RPBE": [0.5, 0.4, 0.4]}}}, "in_rev-vdW-DF2": {"apart": {"SiH3Cl*": "it lies clear of the slab", "H*": "H to 1 W", "SiH2Cl*": "Si to 1 Si"}, "along_the_path": {"before": {"eV_against_the_top_on_the_structures_mesh": -0.44, "parting_Si1–H3_Å": 1.53, "bonded": "no bond to the slab"}, "top": {"eV_against_the_top_on_the_structures_mesh": 0.0, "parting_Si1–H3_Å": 2.18, "bonded": "Si to 1 Si; H to 1 Si"}, "after": {"eV_against_the_top_on_the_structures_mesh": -0.22, "parting_Si1–H3_Å": 2.96, "bonded": "Si to 1 Si; H to 1 Si"}}, "at_the_top": {"bonds_to_the_slab_Å": {"Si1–Si(s)": [2.49], "H3–Si(s)": [1.54]}, "own_bonds_Å": {"Si1–H2": 1.5, "Si1–H4": 1.49, "Si1–Cl5": 2.07}, "bader_charge_e": -0.43, "bader_charges_e": {"Si1": 2.11, "H2": -0.61, "H3": -0.56, "H4": -0.63, "Cl5": -0.74}, "work_function_eV": {"the_layer_alone": 5.37, "with_it": 5.18}, "wavenumbers_cm-1": "86i 47 59 122 204 247 468 498 564 697 732 812 1836 2089 2189", "to_the_nearest_spectators_Å": ["H3–Br(l) 2.86", "H4–Br(l) 2.99", "H2–Br(l) 3.18"], "structure_Å": "Si1 0.00 0.00 1.87; H2 1.43 0.19 1.47; H3 -1.96 0.78 1.36; H4 -0.39 -1.34 2.37; Cl5 -0.32 1.28 3.47; Si(s) -1.33 0.87 -0.04; Br(l) -4.67 0.99 2.26; Br(l) -3.12 -2.56 2.45; Br(l) 4.48 0.73 2.21"}}, "notes": ["On the clean face, the saddle's mode hardly changes the reacting Si–H distance, so it's mainly another motion, such as a turn, a slide or an approach to the slab.", "The two faces' tops are bound in unlike ways, so their difference includes a change of path.", "In RPBE the reactant lies above the free molecule at this structure, so barriers and rates from that state mean little there."], "notes_on_the_results": {"doubts": ["SiH3Cl*, with the layer, moves an atom of the slab by about 0.97 Å, so it doesn't simply lie on the face as that was cut.", "H*, with the layer, moves an atom of the slab by about 1.59 Å, so it doesn't simply lie on the face as that was cut.", "SiH2Cl*, with the layer, moves an atom of the slab by about 1.51 Å, so it doesn't simply lie on the face as that was cut.", "The top, with the layer, moves an atom of the slab by about 1.2 Å, so it doesn't simply lie on the face as that was cut."]}, "run_times": ["a search for a fragment's layers with the learned potential PET-MAD (100 atoms): 1,198 s on 16 vCPUs (AMD EPYC).", "anneals by molecular dynamics, and relaxations with a learned potential, and not DFT (92 atoms): 98 s on one shared H100.", "relaxations with a learned potential, and not DFT (92 atoms): 2 s on one shared H100.", "rev-vdW-DF2 relaxation of a slab in our DFT code, 5 runs (92 atoms): 66 to 101 s each on 16 vCPUs (AMD EPYC, Intel Xeon).", "rev-vdW-DF2 single point on a slab in our DFT code, with a search for lower electronic states, 3 runs (92 to 97 atoms): 27 to 262 s each on 16 vCPUs (AMD EPYC, Intel Xeon).", "a search for a fragment's poses with the learned potential PET-MAD (89 atoms): 133 s on 16 vCPUs (AMD EPYC).", "a search for a step's saddles with the learned potential PET-MAD, 2 runs (89 to 97 atoms): 1,253 to 1,282 s each on 16 vCPUs (AMD EPYC).", "a search for a fragment's poses among spectators with the learned potential PET-MAD (97 atoms): 604 s on 16 vCPUs (Intel Xeon).", "rev-vdW-DF2 search for a saddle and its ends in our DFT code, with the learned potential PET-MAD choosing the steps (97 atoms): 610 s on 16 vCPUs (AMD EPYC).", "r²SCAN+rVV10 single point on a slab in our DFT code, with a search for lower electronic states, 2 runs (92 to 97 atoms): 150 to 335 s each on 16 vCPUs (AMD EPYC, Intel Xeon).", "optB88-vdW single point on a slab in our DFT code, with a search for lower electronic states, 2 runs (92 to 97 atoms): 45 to 119 s each on 16 vCPUs (AMD EPYC, Intel Xeon).", "RPBE single point on a slab in our DFT code, with a search for lower electronic states, 2 runs (92 to 97 atoms): 43 to 48 s each on 16 vCPUs (AMD EPYC, Intel Xeon).", "rev-vdW-DF2 force constants of an adsorbate by finite differences in our DFT code (97 atoms): 471 s on 16 vCPUs (AMD EPYC)."]}